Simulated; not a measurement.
{"formula": "La6Au5Sn", "space_group": "Cmmm", "property": "plasma frequency and Fermi velocity", "method": {"name": "r²SCAN", "program": "The DFT code and BoltzTraP2 26.3.1", "known_error": "In our tests on 28 metals, its plasma frequencies missed the measured ones by 13% in the median and were mostly too high, most of all in the magnets Fe and FeSn, at 1.7 and 2.6 times the measured."}, "notes": ["BoltzTraP2 interpolated the bands from 5484 irreducible k-points. The sums over the Fermi surface are at 300 K, without spin–orbit coupling. The plasma frequency is Drude's, unscreened. All electrons are taken to have one mean free path λ, which isn't calculated. Correlations that make electrons heavier are left out."], "structure": {"cell": {"a": 5.336, "b": 16.141, "c": 7.662}, "sites": [["La", "4k", 0, 0, 0.239], ["La", "8n", 0, 0.3287, 0.2495], ["Au", "2b", 0.5, 0, 0], ["Au", "4i", 0, 0.167, 0], ["Au", "4j", 0, 0.1591, 0.5], ["Sn", "2c", 0.5, 0, 0.5]], "relaxed_in": "r²SCAN", "starting_structure": "a calculated one from the Alexandria database"}, "values": {"plasma_frequency_eV": 3.15, "rms_fermi_velocity_1e5_m_per_s": 3.83, "resistivity_times_mean_free_path_1e-16_ohm_m2": 20.8, "lowest_plasma_frequency_eV": 3.09, "highest_plasma_frequency_eV": 3.19, "resistivity_times_mean_free_path_along_best_axis_1e-16_ohm_m2": 19.9, "resistivity_times_mean_free_path_along_worst_axis_1e-16_ohm_m2": 21.7}, "ground_state": {"method": "r²SCAN", "program": "dft", "energy_above_hull_meV_per_atom": 76, "magnetic_order": "none"}, "notes_on_the_results": {"notes": ["The plasma frequency is 3.19 eV along a, 3.17 along c and 3.09 along b, with a root mean square of 3.15. On their own k-mesh, these sums have 0.71 states per eV and atom at the Fermi level.", "The resistivity times λ is 19.9 × 10⁻¹⁶ Ω m² along a, 21.0 along c and 21.7 along b, with a harmonic mean of 20.8."]}, "run_times": {"this_property": ["r²SCAN single point with band energies, 17 runs (12 atoms, 144 k-points): from 13 s (bands at 50 k-points) to 78 s (bands at 914 k-points) on 16 vCPUs (AMD EPYC), summing to 14 min.", "BoltzTraP2, band interpolation and Boltzmann transport, 5 runs (12 atoms, 8 bands): from 3 s (50 irreducible k-points) to 19 s (1,881 irreducible k-points) on 4 vCPUs (AMD EPYC), summing to 34 s.", "BoltzTraP2, band interpolation and Boltzmann transport (12 atoms, 8 bands, 5,484 irreducible k-points): 3.3 min on 32 vCPUs (AMD EPYC).", "Together these used 5.5 vCPU-hours."]}}